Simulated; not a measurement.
{"formula": "Ca3MgCu3", "space_group": "P2_1/m", "property": "plasma frequency and Fermi velocity", "method": {"name": "r²SCAN", "program": "The DFT code and BoltzTraP2 26.3.1", "known_error": "In our tests on 28 metals, its plasma frequencies missed the measured ones by 13% in the median and were mostly too high, most of all in the magnets Fe and FeSn, at 1.7 and 2.6 times the measured."}, "notes": ["BoltzTraP2 interpolated the bands from 3384 irreducible k-points. The sums over the Fermi surface are at 300 K, without spin–orbit coupling. The plasma frequency is Drude's, unscreened. All electrons are taken to have one mean free path λ, which isn't calculated. Correlations that make electrons heavier are left out."], "structure": {"cell": {"a": 8.889, "b": 4.202, "c": 10.052, "beta": 111.41}, "sites": [["Ca", "2e", 0.0331, 0.25, 0.2633], ["Ca", "2e", 0.6756, 0.25, 0.4166], ["Ca", "2e", 0.6901, 0.25, 0.8726], ["Mg", "2e", 0.2759, 0.25, 0.8362], ["Cu", "2e", 0.051, 0.25, 0.9715], ["Cu", "2e", 0.0543, 0.25, 0.5612], ["Cu", "2e", 0.5278, 0.25, 0.0768]], "relaxed_in": "r²SCAN", "starting_structure": "a calculated one from the Alexandria database"}, "values": {"plasma_frequency_eV": 3.7, "rms_fermi_velocity_1e5_m_per_s": 4.88, "resistivity_times_mean_free_path_1e-16_ohm_m2": 18.9, "lowest_plasma_frequency_eV": 3.08, "highest_plasma_frequency_eV": 4.4, "resistivity_times_mean_free_path_along_best_axis_1e-16_ohm_m2": 14.0, "resistivity_times_mean_free_path_along_worst_axis_1e-16_ohm_m2": 25.9}, "ground_state": {"method": "r²SCAN", "program": "dft", "energy_above_hull_meV_per_atom": 23, "magnetic_order": "none"}, "notes_on_the_results": {"notes": ["The plasma frequency is 4.40 eV along b, 3.49 at 7° from the normal to the ab plane and 3.08 at 7° from a, with a root mean square of 3.70. On their own k-mesh, these sums have 0.55 states per eV and atom at the Fermi level.", "The resistivity times λ is 14.0 × 10⁻¹⁶ Ω m² along b, 20.3 at 13° from the normal to the ab plane and 25.9 at 13° from a, with a harmonic mean of 18.9."]}, "run_times": {"this_property": ["r²SCAN single point with band energies, 13 runs (14 atoms, 120 k-points): from 28 s (bands at 603 k-points) to 1.9 min (bands at 846 k-points) on 16 vCPUs, summing to 12 min.", "BoltzTraP2, band interpolation and Boltzmann transport, 4 runs (14 atoms, 8 bands): from 3 s (65 irreducible k-points) to 11 s (1,207 irreducible k-points) on 4 vCPUs (AMD EPYC), summing to 20 s.", "BoltzTraP2, band interpolation and Boltzmann transport (14 atoms, 8 bands, 3,384 irreducible k-points): 30 s on 32 vCPUs (AMD EPYC).", "Together these used 3.4 vCPU-hours."]}}